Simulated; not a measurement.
{"formula": "Sc2Si", "space_group": "P-62m", "property": "phonon-limited electrical resistivity", "method": {"name": "An attempt at harmonic phonons and their coupling to the electrons by linear response in r²SCAN, without spin–orbit coupling, and then at the Boltzmann equation, whose result our own script scales to the converged plasma energy", "program": "dft", "known_error": "In our tests it gave 0.35 to 1.6 times the measured resistivities of 37 compounds, and typically 0.85 times."}, "notes": ["Spin fluctuations are left out, and if they are strong here they would add to the resistivity.", "The remaining notes are on the crystal's structure and ground state.", "r²SCAN can give a metal moments that are too large, or that the real one lacks, and can choose the wrong order."], "caution": "Some of these results are doubtful; see the notes after them.", "structure": {"cell": {"a": 7.306, "c": 3.959}, "sites": [["Sc", "3f", 0.4098, 0, 0], ["Sc", "3g", 0.7452, 0, 0.5], ["Si", "1a", 0, 0, 0], ["Si", "2d", "1/3", "2/3", 0.5]], "relaxed_in": "r²SCAN", "starting_structure": "a calculated one from the Open Quantum Materials Database"}, "values": {"resistivity_300K_microohm_cm": null}, "ground_state": {"method": "r²SCAN", "program": "dft", "energy_above_hull_meV_per_atom": 34, "magnetic_order": "ferromagnetic"}, "notes_on_the_results": {"notes": ["No value is given. The ground state has moments, which a run in PBEsol didn't keep, and this calculation is of the crystal without them.", "The run for the linear response has 2.5 times as many states at the Fermi level as the ground state's, so its coupling could be that of another state. Relaxed again, its volume is 0.6% smaller. The run's numbers follow all the same. They may be far off.", "The DFT code relaxed the crystal again in r²SCAN, where its volume is 0.6% smaller. Linear response gave its harmonic phonons and their coupling to the electrons, on a mesh that stands for a supercell 12 Å wide. The electrons' smearing of 0.4 eV, with which the phonons were calculated, can hide a weak charge-density wave. For the sums over the Fermi surface, the phonons and their coupling were interpolated onto a much denser mesh.", "By the Boltzmann equation, phonons give a perfect crystal 119 μΩ cm at 300 K, as the inverse of its mean conductivity. It is 116 in the plane of a and b, and 127 along c.", "Carriers, in r²SCAN: a plasma energy of 2.11 eV, 1.26 states per eV per atom at the Fermi level, and a root mean square speed of 0.17 × 10⁶ m/s. The plasma energy is a root mean square over directions. It is 2.21 in the plane of a and b, and 1.88 along c. The density of states is averaged over much less than 0.1 eV, and a mean over that range differs from it.", "Scattering: λ = 0.43, and λ_tr = 0.56 with each collision counted by how much it turns the current. Half of λ_tr comes from phonons under 20.8 meV. The lifetime, by Drude's formula, is 9.23 fs.", "In μΩ cm, the resistivity is 1207 λ_tr over the square of the plasma energy in eV, times 0.93 for how fully 300 K excites the phonons, and times 0.84 for the rest: the current favours the states that scatter least, and the bands change within kT of the Fermi level. With only the temperature and the phonons' excitation changed, as in Ziman's formula, it rises by 0.380% per K at 300 K, and falls to 14.4 μΩ cm at 77 K, where that formula errs high. Half of the resistivity at 77 K comes from phonons under 18.4 meV.", "The mean free path, weighted by the current, is 1.93 nm. That is so short that a real crystal's resistivity would begin to saturate, below this value. A square wire 8 nm wide along a, the best of three directions at right angles, would have 138 μΩ cm, if its walls scatter every electron diffusely. Wires in other directions may differ: in our two tests on cubic metals, they gave up to 7% more in NiAl, and about twice as much in ReO₃.", "By Drude's formula, the resistivity is scaled from the plasma energy on the Fermi surface's mesh to the converged one. The mean free path isn't scaled, and its change with the mesh isn't given. With an eighth of the points on the mesh for the Fermi surface, the resistivity comes out within 1%, and the wire's differs by under 1%. The full mesh's density of states is within 3% of the converged one. The phonons' own mesh wasn't refined. At q = (0, 0, 0.5) and q = (0.5, 0, 0.5) in the reciprocal axes of the cell that is given, where a distortion would double the primitive cell, the phonons are merely interpolated, so an instability there could be missed."]}, "run_times": {"this_property": ["r²SCAN single point, 2 runs (9 atoms): 9 s (96 k-points) and 28 s (637 k-points) on 4 vCPUs (Intel Xeon).", "r²SCAN relaxation (9 atoms, 250 k-points, 5 steps): 26 s on 4 vCPUs (Intel Xeon).", "r²SCAN DFPT electron–phonon coupling with its ground state, Boltzmann resistivity and Eliashberg equations (9 atoms, 324 k-points, 12-point q-mesh, 6,144-point fine k- and q-mesh): 7.3 min on 60 vCPUs (Intel Xeon).", "Together these used 7.4 vCPU-hours."]}}